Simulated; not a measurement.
{"formula": "W2Rh5Pt5", "space_group": "C2/m", "property": "electric field gradients and quadrupole couplings", "method": {"name": "r²SCAN", "program": "dft", "known_error": "These runs use's own PAW data, which differ from the ground state's."}, "notes": ["The gradients are for atoms at rest. Vzz is the tensor's principal value of largest size. A site's number counts its element's sites in the structure's order.", "Spin–orbit coupling is left out, which can move the gradients at and beside W and Pt. In our tests it moved some heavy elements' by next to nothing, and Bi's in Bi₂Se₃ by over half."], "caution": "Some of these results are doubtful; see the notes after them.", "values": {"sites": {"W": {"Vzz_1e21_V_per_m2": 4.54, "asymmetry": 0.12}, "Rh1": {"Vzz_1e21_V_per_m2": 1.14, "asymmetry": 0.75}, "Rh2": {"Vzz_1e21_V_per_m2": -1.29, "asymmetry": 0.41}, "Rh3": {"Vzz_1e21_V_per_m2": -3.15, "asymmetry": 0.24}, "Pt1": {"Vzz_1e21_V_per_m2": -7.16, "asymmetry": 0.03, "Vzz_axis": "along a"}, "Pt2": {"Vzz_1e21_V_per_m2": -2.8, "asymmetry": 0.56, "Vzz_axis": "along its bonds to Pt and Rh"}, "Pt3": {"Vzz_1e21_V_per_m2": -5.87, "asymmetry": 0.13, "Vzz_axis": "at 59° to its shortest bond (to Pt)"}}}, "structure": {"cell": {"a": 11.564, "b": 3.874, "c": 8.697, "beta": 115.8}, "sites": [["W", "4i", 0.0881, 0, 0.7513], ["Rh", "2a", 0, 0, 0], ["Rh", "4i", 0.1629, 0, 0.4982], ["Rh", "4i", 0.2609, 0, 0.256], ["Pt", "2d", 0, 0.5, 0.5], ["Pt", "4i", 0.3342, 0, 0.999], ["Pt", "4i", 0.4201, 0, 0.7488]], "relaxed_in": "r²SCAN", "starting_structure": "a calculated one from the Alexandria database"}, "ground_state": {"method": "r²SCAN", "program": "dft", "energy_above_hull_meV_per_atom": 12, "magnetic_order": "none"}, "notes_on_the_results": {"notes": ["By Löwdin's projections in the DFT code, Pt1's d orbitals hold 8.81 electrons, and dxy + dx²−y² − (dxz + dyz)/2 − dz² is −0.04, with z along the axis of Vzz; Pt2's d orbitals hold 8.84 electrons, and dxy + dx²−y² − (dxz + dyz)/2 − dz² is −0.03, with z along the axis of Vzz; Pt3's d orbitals hold 8.89 electrons, and dxy + dx²−y² − (dxz + dyz)/2 − dz² is −0.03, with z along the axis of Vzz. These counts move charge from anions to cations, so they compare only between sites with like neighbours, and to about 0.03 electron. A positive imbalance makes Vzz more positive, but uneven p orbitals, which aren't counted, often outweigh it.", "The gradient at Pt1, Pt2 and Pt3 is what is left of large parts that cancel.", "At W, Rh1, Rh2 and Rh3, a coarser mesh of k-points may change the gradient by up to a quarter, or by 0.04 × 10²¹ V/m² where it is small.", "We haven't compared a gradient at W, Pt1, Pt2 and Pt3 with measurement, so the known error doesn't cover it."]}, "run_times": {"this_property": ["r²SCAN single point with electric field gradients (12 atoms, 1,152 k-points): 42 s on 16 vCPUs (Intel Xeon).", "r²SCAN single point with electric field gradients on a coarser k-mesh as a check (12 atoms, 525 k-points): 76 s on 4 vCPUs (Intel Xeon).", "r²SCAN single point (12 atoms, 525 k-points): 23 s on 16 vCPUs (AMD EPYC).", "Together these used 22 vCPU-minutes."]}}